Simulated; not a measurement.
{"formula": "LuRh3B2", "space_group": "P6/mmm", "property": "orbital make-up of the electronic states", "method": {"name": "r²SCAN, with Löwdin's projections of the states", "program": "our DFT code", "known_error": "In our tests on 61 crystals, our DFT code and VASP agreed within 0.05 eV on a centre and 1 point on a share nine times in ten, but another choice of orbitals often changes a share by 10 to 60% of itself, and typically moves a centre by 0.1 eV, or by 0.3 for an early metal's d and 0.7 for a metal's p."}, "notes": ["Our DFT code projects the states on free atoms' orbitals, made orthogonal by Löwdin's method, and our own script averages over energy, so counts and shares are approximate.", "A shell's centre is the mean energy of the middle 80% of its filled states, over all its element's atoms, and its marks are the means around their 10% and 90% points. Its count includes its share of the bonds, so a formally empty shell has one too.", "Energies are from the Fermi level, and states are counted down to −12 eV, or −17 for Lu 5d and B 2p. A shell may have gaps between its marks, so its centre is a mean and needn't be a level. Weight in a distant band can pull a mark far out, and the centre too.", "Densities of states are of both spins, and are converged to about 5%, except beside narrow peaks and in dips. Those at the Fermi level are averaged over about 0.1 eV, so beside a steep edge they take in its tail.", "The rest of the states lies in shells that aren't named, such as most elements' outer s, or in no orbital, as between the atoms. Most metals' empty p shells aren't projected on, so their neighbours' counts and shares take in part of that weight.", "The d shell of Lu is wide enough to take in part of the neighbours' states, so its weight in the filled states and at the Fermi level can be too high.", "r²SCAN puts Lu's filled 4f levels too high, so their centre is too shallow.", "These states are calculated without spin–orbit coupling, which would split Lu 4f."], "values": {"filled_shells": {"Lu 5d": {"electrons_per_atom": 2.0, "centre_eV": -3.09, "lower_mark_eV": -7.3, "upper_mark_eV": -0.5}, "Lu 4f": {"electrons_per_atom": 14.0, "centre_eV": -5.0, "lower_mark_eV": -5.1, "upper_mark_eV": -4.9}, "Rh 4d": {"electrons_per_atom": 8.2, "centre_eV": -3.38, "lower_mark_eV": -6.3, "upper_mark_eV": -1.3}, "B 2p": {"electrons_per_atom": 2.4, "centre_eV": -4.47, "lower_mark_eV": -6.6, "upper_mark_eV": -1.3}}, "states_at_the_fermi_level_per_eV_per_atom": 0.35, "mean_states_per_eV_per_atom_in_ranges_from_the_fermi_level": {"−1.5 to 0 eV": 0.5, "−0.3 to 0 eV": 0.4, "0 to 0.3 eV": 0.32, "0 to 1.5 eV": 0.36}, "shares_at_the_fermi_level_percent": {"Rh 4d": 54, "B 2p": 19, "Lu 5d": 15, "the rest": 12}, "states_at_the_fermi_level_per_eV_per_atom_of_its_element": {"Lu 5d": 0.31, "Lu 4f": 0.002, "Rh 4d": 0.38, "B 2p": 0.19}}, "structure": {"cell": {"a": 5.36, "c": 3.101}, "sites": [["Lu", "1a", 0, 0, 0], ["Rh", "3g", 0.5, 0, 0.5], ["B", "2c", "1/3", "2/3", 0]], "relaxed_in": "r²SCAN", "starting_structure": "a calculated one from the Materials Project"}, "ground_state": {"method": "r²SCAN", "program": "our DFT code", "energy_above_hull_meV_per_atom": 2, "magnetic_order": "none"}, "notes_on_the_results": {"notes": ["Within 1.5 eV of the Fermi level the density of states, per eV and atom and averaged over about 0.1 eV, is highest (1.08) at the lower end of that range. Within 1.5 eV of the Fermi level it is lowest (0.23) at +0.55 eV."]}, "run_times": {"this_property": ["Our DFT code, r²SCAN single point with density of states (6 atoms, 704 k-points, 4,116-point k-mesh for the density of states): 23 s on 4 vCPUs (AMD EPYC)."]}}